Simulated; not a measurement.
{"formula": "Pd2Pt5Si3", "space_group": "Cmc2_1", "property": "orbital make-up of the electronic states", "method": {"name": "r²SCAN, with Löwdin's projections of the states", "program": "our DFT code", "known_error": "In our tests on 61 crystals, our DFT code and VASP agreed within 0.05 eV on a centre and 1 point on a share nine times in ten, but another choice of orbitals often changes a share by 10 to 60% of itself, and typically moves a centre by 0.1 eV, or by 0.3 for an early metal's d and 0.7 for a metal's p."}, "notes": ["Our DFT code projects the states on free atoms' orbitals, made orthogonal by Löwdin's method, and our own script averages over energy, so counts and shares are approximate.", "A shell's centre is the mean energy of the middle 80% of its filled states, over all its element's atoms, and its marks are the means around their 10% and 90% points. Its count includes its share of the bonds, so a formally empty shell has one too.", "Energies are from the Fermi level, and states are counted down to −12 eV, or −17 for Si 3p. A shell may have gaps between its marks, so its centre is a mean and needn't be a level. Weight in a distant band can pull a mark far out, and the centre too.", "Densities of states are of both spins, and are converged to about 5%, except beside narrow peaks and in dips. Those at the Fermi level are averaged over about 0.1 eV, so beside a steep edge they take in its tail.", "The rest of the states lies in shells that aren't named, such as most elements' outer s, or in no orbital, as between the atoms. Most metals' empty p shells aren't projected on, so their neighbours' counts and shares take in part of that weight.", "These states are calculated without spin–orbit coupling, which would split Pt 5d."], "values": {"filled_shells": {"Pd 4d": {"electrons_per_atom": 9.3, "centre_eV": -2.99, "lower_mark_eV": -5.5, "upper_mark_eV": -1.3}, "Pt 5d": {"electrons_per_atom": 9.0, "centre_eV": -3.99, "lower_mark_eV": -6.5, "upper_mark_eV": -1.5}, "Si 3p": {"electrons_per_atom": 2.8, "centre_eV": -5.21, "lower_mark_eV": -7.5, "upper_mark_eV": -1.3}}, "states_at_the_fermi_level_per_eV_per_atom": 0.38, "mean_states_per_eV_per_atom_in_ranges_from_the_fermi_level": {"−1.5 to 0 eV": 0.6, "−0.3 to 0 eV": 0.4, "0 to 0.3 eV": 0.31, "0 to 1.5 eV": 0.27}, "shares_at_the_fermi_level_percent": {"Pt 5d": 39, "Si 3p": 25, "Pd 4d": 15, "the rest": 20}, "states_at_the_fermi_level_per_eV_per_atom_of_its_element": {"Pd 4d": 0.29, "Pt 5d": 0.3, "Si 3p": 0.32}}, "structure": {"cell": {"a": 3.894, "b": 23.633, "c": 6.422}, "sites": [["Pd", "4a", 0, 0.0267, 0], ["Pd", "4a", 0, 0.3295, 0.1481], ["Pt", "4a", 0, 0.0985, 0.3954], ["Pt", "4a", 0, 0.2003, 0.9488], ["Pt", "4a", 0, 0.2164, 0.3908], ["Pt", "4a", 0, 0.3808, 0.5609], ["Pt", "4a", 0, 0.4497, 0.1765], ["Si", "4a", 0, 0.1102, 0.7791], ["Si", "4a", 0, 0.2807, 0.6802], ["Si", "4a", 0, 0.4578, 0.8008]], "relaxed_in": "r²SCAN", "starting_structure": "a calculated one from the Alexandria database"}, "ground_state": {"method": "r²SCAN", "program": "our DFT code", "energy_above_hull_meV_per_atom": 58, "magnetic_order": "none"}, "notes_on_the_results": {"notes": ["Within 1.5 eV of the Fermi level the density of states, per eV and atom and averaged over about 0.1 eV, is highest (1.19) at −1.40 eV. Within 1.5 eV of the Fermi level it is lowest (0.16) at +0.60 eV."]}, "run_times": {"this_property": ["Our DFT code, r²SCAN single point with density of states (20 atoms, 486 k-points, 2,890-point k-mesh for the density of states): 6.3 min on 16 vCPUs (Intel Xeon)."]}}